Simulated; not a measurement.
{"formula": "SrCaZn2F8", "space_group": "I-4", "property": "surface energy and band edges", "of": {"face": "(1 0 1)", "terminations": ["CaF, with F at 0.40 Å beneath it as cut", "SrF, with F at 0.41 Å beneath it as cut"]}, "method": {"name": "r²SCAN on a slab, with HSE06 for the band edges that are marked so", "program": "dft", "known_error": "In our tests on ten faces, ionisation energies were on average 0.4 eV off in HSE06 and 0.8 in r²SCAN, and up to 1.1 and 1.7 too low (MgO), and seven faces' affinities 0.3 and 0.4 eV off on average, and up to 0.9 and 1.2; the surface energy is untested."}, "notes": ["The band edges are the crystal's own, and leave out the face's states in the gap, which either side may hold.", "The cut breaks 9.0 Ca–F (2.35 to 2.38 Å) and 9.0 Sr–F (2.45 to 2.49 Å) bonds per nm², for the two new faces together.", "The slab's two sides differ, so its energy and stress are their means, and any pair of numbers is in the order of the terminations.", "The slab is bare and stoichiometric. A learned potential (PET-OMat) chose its cut and starting positions, from which r²SCAN relaxed it, with its middle held. A reconstruction may have been missed.", "The remaining notes are on the crystal's structure and ground state.", "The gap of a halide in r²SCAN is typically 25 to 35% too narrow, by our tests."], "values": {"mean_surface_energy_J_per_m2": 0.72, "ionisation_energy_eV": [7.36, 6.96], "electron_affinity_eV": [1.48, 1.08], "ionisation_energy_hse06_eV": [8.62, 8.24], "electron_affinity_hse06_eV": [1.03, 0.65], "filled_surface_states_above_valence_top_eV": 0.17, "mean_tensile_surface_stress_averaged_over_directions_N_per_m": 0.7, "outer_atoms_move_out_from_slab_middle_A": [{"Ca": -0.38, "F": 0.12}, {"Sr": -0.21, "F": 0.23}]}, "structure": {"cell": {"a": 5.352, "c": 11.311}, "sites": [["Sr", "2a", 0, 0, 0], ["Ca", "2c", 0, 0.5, 0.25], ["Zn", "2b", 0, 0, 0.5], ["Zn", "2d", 0, 0.5, 0.75], ["F", "8g", 0.1619, 0.258, 0.4096], ["F", "8g", 0.1804, 0.756, 0.8332]], "relaxed_in": "r²SCAN", "starting_structure": "a calculated one from the Alexandria database", "slab": {"atoms": 60, "thickness_A": 24.2, "surface_cell": {"a": 5.35, "b": 6.8, "gamma": 113.2}}}, "ground_state": {"method": "r²SCAN", "program": "dft", "energy_above_hull_meV_per_atom": 20, "magnetic_order": "none"}, "notes_on_the_results": {"notes": ["Another cut of this face gives 0.64 J/m², as the mean of its two sides."]}, "run_times": {"this_property": ["The learned potential PET-OMat, first guess at the structure, which DFT may not use (12 atoms): 12 s on 4 vCPUs (Intel Xeon).", "The learned potential PET-OMat, screening and relaxations of candidate slabs, 3 runs (at most 128 atoms): from 1.7 min (1 face) to 8.1 min (12 faces) on 16 vCPUs (AMD EPYC), summing to 12 min.", "r²SCAN single point, 12 runs (cell with vacuum): from 10 s (48 atoms, 4 k-points) to 29 s (72 atoms, 9 k-points) on 16 vCPUs (AMD EPYC), summing to 3.9 min.", "r²SCAN single point, 7 runs: from 13 s (12 atoms, 60 k-points) to 52 s (36 atoms, 6 k-points, cell with vacuum) on 4 vCPUs, summing to 3.2 min.", "r²SCAN relaxation in a fixed cell, 8 runs (9 k-points, cell with vacuum): from 13 s (24 atoms, 5 steps) to 74 s (72 atoms, 7 steps) on 16 vCPUs, summing to 5.3 min.", "r²SCAN single point with band energies, 4 runs (cell with vacuum): from 65 s to 89 s (both of those: 60 atoms, 12 k-points, bands at 29 k-points) on 16 vCPUs, summing to 4.9 min.", "r²SCAN single point with band energies, 2 runs (12 atoms, bands at 1 k-point): 7 s (4×4×4 k-mesh) and 8 s (32 k-points) on 4 vCPUs.", "HSE06 single point, 5 runs: from 10 s (12 atoms, 32 k-points) to 45 s (36 atoms, 6 k-points, cell with vacuum) on 16 vCPUs (AMD EPYC), summing to 2.6 min.", "Together these used 7.8 vCPU-hours.", "These runs were for 4 cuts of its faces together."]}}